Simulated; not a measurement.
{"formula": "K2Zn2AsP", "space_group": "P-6m2", "property": "electric field gradients and quadrupole couplings", "method": {"name": "r²SCAN+rVV10", "program": "dft", "known_error": "In our tests on 74 crystals, 83 quadrupole couplings of various elements lay typically 10% from the measured ones, and within 25% four times in five, though small ones can be far off."}, "notes": ["The gradients are for atoms at rest. Vzz is the tensor's principal value of largest size. A coupling is the size of eQVzz/h, for the isotope's tabulated quadrupole moment Q (Stone, IAEA, INDC(NDS)-0833, 2021). A site's number counts its element's sites in the structure's order."], "caution": "The crystal's structure or ground state is in some doubt; see the notes after the results.", "structure": {"cell": {"a": 4.126, "c": 10.062}, "sites": [["K", "2g", 0, 0, 0.247], ["Zn", "1c", "1/3", "2/3", 0], ["Zn", "1f", "2/3", "1/3", 0.5], ["As", "1d", "1/3", "2/3", 0.5], ["P", "1e", "2/3", "1/3", 0]], "relaxed_in": "r²SCAN+rVV10", "starting_structure": "a calculated one from the Open Quantum Materials Database"}, "values": {"sites": {"K": {"Vzz_1e21_V_per_m2": -1.57, "asymmetry": 0.0, "isotope": "39K", "quadrupole_coupling_size_MHz": 2.29, "highest_NQR_line_MHz": 1.15}, "Zn1": {"Vzz_1e21_V_per_m2": 13.5, "asymmetry": 0.0, "isotope": "67Zn", "quadrupole_coupling_size_MHz": 39.7, "highest_NQR_line_MHz": 11.9}, "Zn2": {"Vzz_1e21_V_per_m2": 13.6, "asymmetry": 0.0, "isotope": "67Zn", "quadrupole_coupling_size_MHz": 40.2, "highest_NQR_line_MHz": 12.1}, "As": {"Vzz_1e21_V_per_m2": -3.15, "asymmetry": 0.0, "Vzz_axis": "along c", "isotope": "75As", "quadrupole_coupling_size_MHz": 23.7, "highest_NQR_line_MHz": 11.9}, "P": {"Vzz_1e21_V_per_m2": -2.74, "asymmetry": 0.0}}}, "ground_state": {"method": "r²SCAN+rVV10", "program": "dft", "energy_above_hull_meV_per_atom": 7, "magnetic_order": "none"}, "notes_on_the_results": {"notes": ["By Löwdin's projections, As's p orbital along the axis of Vzz holds 1.69 electrons, and the two across it 1.53 each on average. These counts move charge from anions to cations, so they compare only between sites with like neighbours, and to about 0.03 electron. In our tests an imbalance of under 0.2 electron followed the gradient poorly.", "The remaining notes are on the crystal's structure and ground state.", "At its size, the gap in r²SCAN+rVV10 is typically 20 to 40% too narrow, by our tests, and can be under half the real one."]}, "run_times": {"this_property": ["r²SCAN+rVV10 single point with electric field gradients (6 atoms, 324 k-points): 22 s on 4 vCPUs (Intel Xeon).", "r²SCAN+rVV10 single point (6 atoms, 324 k-points): 24 s on 4 vCPUs (Intel Xeon).", "Together these used 3.1 vCPU-minutes."]}}